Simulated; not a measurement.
{"property": "binding of a point defect to a dislocation", "host": "GaSb", "host_structure": "zinc-blende", "dislocation": "90° Shockley partial", "burgers_vector": "1/6⟨112⟩, 2.50 Å long", "line": "⟨110⟩", "glide_plane": "{111}", "core": "Ga core", "form": "glide set, with the double-period reconstruction", "defect": "interstitial Cu", "series": ["Interstitials at the 90° Shockley partial (Ga core; double period) in GaSb, by defect", "Interstitial Cu at the dislocations of GaSb, by dislocation"], "definition": "The defect's energy in the perfect crystal less that at its best place found at the core, each over the same cell without it, so that a positive value means attraction. The defect is defined by the atoms added and removed, and may take any shape. The main value has the Fermi level at the middle of each method's own gap, and on each side the charge that HSE06 makes stable there, among those found. The cores' own bands keep their filling.", "cell": "A periodic cell of 576 atoms, 17.3 Å long along the line, has two straight dislocations of opposite sign, joined by a ribbon of intrinsic stacking fault. Each lies 21 Å from the nearest other, and the cell was strained to cancel its mean stress, except along the line. The two cores are chemically unlike, and can carry opposite charges, which shifts each one's electrostatic potential. One dislocation takes the defect.", "method": "Plane-wave PAW DFT in our DFT code, at 0 K, with no vibrations or spin–orbit coupling. Every run has a cutoff of 330 eV (the middle of its fade, and below the program's default for many elements), with our DFT code's larger frozen core for Sb, and Gaussian smearing of 0.01 eV. r²SCAN relaxed the structures, at its own lattice. The values in HSE06 and a dielectric-dependent r²SCAN hybrid (6.4% exact exchange, which is 1/ε∞ in r²SCAN) are single points on those. Each supercell's energy follows our DFT code's search for lower electronic states, magnetic ones included. The reference is a perfect supercell of 576 atoms with the same length along the line. Forces are under 0.02 eV/Å, at the k-point (¼, ¼, ¼). Charged cells have Kumagai and Oba's correction, with r²SCAN's static permittivity (a mean of 16.8), and the two cells are aligned by the potential at the atoms farthest from the cores. A charge counts only where our own test finds its carriers bound to the defect, and not spread through the cell or along a core. A carrier that only a hybrid's own relaxation would trap is missed.", "search": "At the core the learned potential PET-MAD made 96 relaxations, from unlike hollows and other places and from random leaps. At each charge of the main search another learned potential relaxed 76 starts. In 56 more in all, the interstitial had changed places with a near atom. DFT relaxed 12 structures: the lowest of those, and at other charges its own lowest and some with a bond opened. The perfect crystal was searched likewise, with 10 in DFT.", "known_errors": "This kind of calculation missed its small check against measurements. In Si, r²SCAN binds neutral O 44% and neutral B 90% more strongly than measured, and neutral Au 53% more weakly, though measurements average over sites. A weaker check of sites, mostly against images of nitride alloys, passed with 9 of 10: in eight cases in GaN, AlN and diamond (four from one experiment) r²SCAN puts the solute on the observed side of the core, as its size alone would, and in GaN it picks the dislocation that gathers more Al, but not the one that gathers more Mg. Binding energies in other hosts, and the charge levels, are unchecked. In 15 repeats, a cell with 1.8 times the atoms changed r²SCAN's binding by 0.025 eV (3%) on average, and by up to 0.08 eV (20%) for a charged dopant in GaAs. In 5, a longer line changed it by 0.016 eV (1%) on average. In 29 random cases, two searches from different seeds, one twice as wide and neither with exchanges of atoms, gave main values within 0.05 eV in 25. For a vacancy and an interstitial in SiC they differed by 0.6 and 0.7 eV (19 and 66%). In 6 cases the energy at some charge differed by over 0.1 eV, so the other charges and the levels are less sure. On 67 bindings in 14 semiconductors, r²SCAN in VASP differed by 0.024 eV (2%) on average, and at most by 0.18 eV (43%), for Cu in InP. That leaves out five in which VASP ended in another spin state, and those in which it gave no value. In 58 tests of r²SCAN, PBEsol and RPBE on small cells, these settings gave forces within 0.5% of those at 600 eV with the default cores.", "doubts": ["A charged defect's binding here includes the electrostatic potential of a charged line, which depends on the distance to the other core, and in a real crystal on its screening.", "Some of these results are doubtful; see the notes after them."], "charge": {"at_the_core": 1, "in_the_perfect_crystal": 1}, "binding_energy_eV": {"r²SCAN": 0.74, "HSE06": 0.73, "dielectric-dependent r²SCAN hybrid": 0.74}, "agreement": "All find attraction. They span 0.01 eV, or 1% of their mean size.", "by_charge": {"+3": {"r²SCAN at the core": "leaves holes in a band", "r²SCAN in the perfect crystal": "leaves holes in a band"}, "+1": {"r²SCAN at the core": "3 Ga + 2 Sb at 2.49–2.63 Å, 0.0 μB", "r²SCAN in the perfect crystal": "3 Ga + 3 Sb at 2.59–2.64 Å, 0.0 μB", "binding_eV": {"r²SCAN": 0.74, "HSE06": 0.73}}, "0": {"r²SCAN at the core": "leaves electrons in a band", "r²SCAN in the perfect crystal": "4 Ga + 6 Sb at 2.64–3.10 Å, 1.0 μB, and metastable, as freeing carriers to a band gains 0.45 eV"}, "−1": {"r²SCAN at the core": "changes the other dislocation's bonds, probably by passing carriers to it", "r²SCAN in the perfect crystal": "1 Ga + 4 Sb at 2.41–2.63 Å, 0.0 μB, and metastable, as freeing carriers to a band gains 0.09 eV"}, "−3": {"r²SCAN at the core": "not calculated", "r²SCAN in the perfect crystal": "leaves electrons in a band"}}, "charge_levels": {"about": "Transitions between the charges that count, in eV above the perfect crystal's valence edge, so with no shallow, hydrogen-like ones. HSE06 has only the charges that r²SCAN makes stable, or nearly so, in or near its gap, at the core or in the crystal. The core's are given only within the window in which the clean core stays neutral, as judged by the clean array's bands and by opening a bond to trap two carriers.", "r²SCAN": {"crystal's_gap": 0.42, "in_the_perfect_crystal": "none found", "window": [0.07, 0.37], "at_the_core": "none found", "binding_eV_with_the_Fermi_level_at_the_window's_ends": [0.74, 0.74]}, "HSE06": {"crystal's_gap": 0.78, "in_the_perfect_crystal": {"+1/−1": 0.69}, "window": [0.1, 0.68], "at_the_core": "none found", "binding_eV_with_the_Fermi_level_at_the_window's_ends": [0.73, 0.73]}}, "by_place": {"about": "r²SCAN's binding at each unlike place that it relaxed, with the charge +1 there and in the perfect crystal.", "columns": ["x from the core's middle (Å)", "y", "the clean site's volume (% over the crystal's)", "nearest atoms", "binding (eV)"], "rows": [[0.9, 0.6, -1.7, "3 Ga + 2 Sb at 2.49–2.63 Å", 0.74], [-0.9, 0.6, -2.1, "3 Ga + 2 Sb at 2.50–2.62 Å", 0.73], [-1.4, -1.6, 2.3, "3 Ga + 2 Sb at 2.45–2.65 Å", 0.58], [0.1, -1.8, 2.9, "3 Ga + 3 Sb at 2.52–2.87 Å", 0.54], [-5.6, 0.0, -0.1, "3 Ga + 3 Sb at 2.53–2.71 Å", 0.47]]}, "structures_in_r²SCAN": {"about": "Of the main states. Atoms are given in Å from the guest, with z along the line, and at the core y normal to {111}. The crystal's nearest neighbours are 2.66 Å apart. An interstitial's clean site is the six nearest atoms of the clean cell. A Löwdin charge depends on its basis, and suits only a comparison of the two places.", "clean_core": {"period_ang": 8.67, "in_8.67_ang_of_line": {"rings_of_3_4_5_or_7_atoms": {"5": 4, "7": 8}, "atoms_without_their_four_usual_neighbours": {"Ga bonded to 1 Ga and 3 Sb": 4}}, "shortest_and_longest_bonds_ang": {"Ga–Sb": [2.61, 2.79], "Ga–Ga": [2.49, 2.5]}, "least_and_greatest_bond_angle_deg": [91, 135]}, "at_the_core": {"ang_from_the_core's_middle": 1.1, "side": "the extra half-plane's (compressed)", "clean_site's_Voronoi_volume_percent_over_the_crystal's": -1.7, "electron's_potential_energy_at_the_clean_site_over_the_far_atoms'_eV": 0.46, "nearest_atoms": "3 Ga + 2 Sb at 2.49–2.63 Å", "host_atoms_that_moved_over_0.3_bonds": 0, "Lowdin_charge_e": 0.76, "moment_added_to_the_cell_muB": 0.0, "charge_correction_eV": 0.04, "atoms": ["Cu 0.00 0.00 0.00", "Ga 2.14 -0.21 1.26", "Ga -0.27 -0.30 2.48", "Sb -1.87 -1.56 0.69", "Ga -1.69 -0.37 -1.89", "Sb -0.83 2.21 -1.15", "Sb 3.35 -1.29 -0.94", "Ga 1.63 3.15 -1.15", "Sb 2.81 2.34 1.06", "Ga -2.06 3.17 0.99", "Sb -0.88 2.23 3.13", "Sb -0.08 -1.34 -3.75", "Ga 2.41 -0.50 -3.26", "Ga -1.04 -4.10 0.98", "Ga -4.29 -0.48 1.16", "Ga 1.55 3.20 3.20"]}, "in_the_perfect_crystal": {"nearest_atoms": "3 Ga + 3 Sb at 2.59–2.64 Å", "host_atoms_that_moved_over_0.3_bonds": 0, "Lowdin_charge_e": 0.77, "moment_added_to_the_cell_muB": 0.0, "charge_correction_eV": 0.04, "atoms": ["Cu 0.00 0.00 0.00", "Ga 1.89 -1.34 -1.15", "Ga -1.95 -1.34 1.06", "Ga 0.61 2.28 1.06", "Sb -0.68 -2.26 -1.18", "Sb 1.90 1.40 -1.18", "Sb -1.98 1.40 1.05", "Ga 1.85 -1.31 3.20", "Sb -0.65 -2.20 3.21", "Sb 1.86 1.35 3.21", "Sb 3.11 -2.20 1.04", "Sb -1.91 1.35 -3.31", "Ga -1.93 -1.30 -3.34", "Ga 0.58 2.26 -3.34", "Ga -3.19 2.26 -1.17"]}}, "notes_on_the_results": {"doubts": ["Our DFT code warned of gap_may_close in HSE06 and the dielectric-dependent r²SCAN hybrid."]}, "run_times": ["r²SCAN relaxation of the host alone in the dipole's cell, with a search for lower electronic states, in our DFT code (576 atoms): 64 s on one H100.", "a search of a defect's sites and shapes, with the learned potential PET-MAD, 2 runs (576 atoms): 250 to 307 s each on 16 vCPUs (AMD EPYC, Intel Xeon).", "r²SCAN relaxation of the defect in the dipole's cell, with a search for lower electronic states, in our DFT code, 12 runs (577 atoms): 79 to 199 s each on one H100.", "relaxations with a learned potential, and not DFT, 12 runs (577 atoms): 4 to 18 s each on one shared H100.", "HSE06 single point of the defect in the dipole's cell, with a search for lower electronic states, in our DFT code (577 atoms): 171 s on one H100.", "HSE06 single point of the host alone in the dipole's cell, with a search for lower electronic states, in our DFT code (576 atoms): 132 s on one H100.", "r²SCAN relaxation of carriers that the clean core traps, in the dipole's cell, with a search for lower electronic states, in our DFT code, 2 runs (576 atoms): 65 to 146 s each on one H100.", "HSE06 single point of carriers that the clean core traps, in the dipole's cell, with a search for lower electronic states, in our DFT code (576 atoms): 147 s on one H100.", "dielectric-dependent r²SCAN hybrid single point of the defect in the dipole's cell, with a search for lower electronic states, in our DFT code (577 atoms): 187 s on one H100.", "dielectric-dependent r²SCAN hybrid single point of the host alone in the dipole's cell, with a search for lower electronic states, in our DFT code (576 atoms): 180 s on one H100.", "r²SCAN relaxation of the host alone in the perfect supercell, with a search for lower electronic states, in our DFT code (576 atoms): 57 s on one H100.", "r²SCAN relaxation of the defect in the perfect supercell, with a search for lower electronic states, in our DFT code, 10 runs (577 atoms): 76 to 119 s each on one H100.", "HSE06 single point of the defect in the perfect supercell, with a search for lower electronic states, in our DFT code, 2 runs (577 atoms): 165 to 178 s each on one H100.", "HSE06 single point of the host alone in the perfect supercell, with a search for lower electronic states, in our DFT code (576 atoms): 136 s on one H100.", "dielectric-dependent r²SCAN hybrid single point of the defect in the perfect supercell, with a search for lower electronic states, in our DFT code (577 atoms): 188 s on one H100.", "dielectric-dependent r²SCAN hybrid single point of the host alone in the perfect supercell, with a search for lower electronic states, in our DFT code (576 atoms): 161 s on one H100."]}